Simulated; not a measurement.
{"formula": "Nb3CrGa2C2", "space_group": "P3m1", "property": "magnetocrystalline anisotropy and orbital moments", "method": {"name": "r²SCAN with spin–orbit coupling, in the projected form, by second variation, summed by tetrahedra", "program": "dft", "known_error": "On 20 ferromagnetic metals in our tests, given their measured structures and orders, it had the measured easy direction for 16 and the anisotropy constant within a factor of two for 10, but another order can reverse its sign. r²SCAN has no unique form for spins that can tilt. On 60 random magnets with small cells, in the DFT code but with smearing, older PAW data and coarser k-meshes, the spin–orbit part in its multicollinear form, which we trust less, differed from the projected form's by a median of 21%, and had the other sign for 6. In the projected form, second variation came within 10% of self-consistent runs for 56 of the 58 of those that had both."}, "notes": ["The anisotropy is for 0 K, and includes the dipolar energy. We haven't tested the orbital moments against measurements.", "An element's sites are numbered as they come in the structure.", "The remaining notes are on the crystal's structure and ground state.", "r²SCAN puts the magnetic metals Cr, Fe and Co too low in energy beside many of their compounds, so one that has been made can seem unstable, most of all where that element is among its competing phases.", "r²SCAN can give a metal moments that are too large, or that the real one lacks, and can choose the wrong order."], "caution": "The crystal's structure or ground state is in some doubt; see the notes after the results.", "values": {"anisotropy_constant_MJ_per_m3": -0.26, "anisotropy_energy_meV_per_magnetic_atom": -0.18, "easy_plane_at_right_angles_to": "c", "direction_is_clear_of_the_k_point_error": true, "field_that_turns_it_out_of_the_plane_T": 2.9, "spin_magnetisation_T": 0.23, "orbital_moments_μB": {"spins along c": {"Nb1": -0.002, "Nb3": 0.0, "Cr": -0.002}, "spins along a": {"Nb1": -0.007, "Nb3": -0.002, "Cr": -0.004}}}, "structure": {"cell": {"a": 3.097, "c": 13.391}, "sites": [["Nb", "1a", 0, 0, 0], ["Nb", "1a", 0, 0, 0.327], ["Nb", "1b", "1/3", "2/3", 0.5118], ["Cr", "1b", "1/3", "2/3", 0.8324], ["Ga", "1a", 0, 0, 0.6768], ["Ga", "1b", "1/3", "2/3", 0.163], ["C", "1c", "2/3", "1/3", 0.4199], ["C", "1c", "2/3", "1/3", 0.9019]], "relaxed_in": "r²SCAN", "starting_structure": "a calculated one from the Open Quantum Materials Database"}, "ground_state": {"method": "r²SCAN", "program": "dft", "energy_above_hull_meV_per_atom": 55, "magnetic_order": "ferromagnetic", "kind_of_order_is_decided_in_this_method": false}, "notes_on_the_results": {"notes": ["Spin–orbit coupling is added to the collinear state by second variation. In r²SCAN the spin moments within atomic spheres are Nb1 −0.06, Cr 2.04, Ga1 −0.03, C2 −0.11 μB.", "The spins lie in the plane at right angles to c. Along c they cost 0.184 meV per magnetic atom more, so K = −0.265 MJ/m³, to within about 0.040 from the k-points and how they are summed.", "In meV per magnetic atom, the energy along a less that along c is made of −0.117 from spin–orbit coupling in second variation with smearing, −0.002 from removing the smearing and −0.065 from the dipolar fields between the atoms (without a sample's shape). Half the change in each element's spin–orbit energy is Nb −0.162, Cr +0.035, Ga +0.017, C −0.001. That splits what two elements cause together equally between them, and would add up to the first part if second order were exact.", "Orbital moments are means over a site's atoms, projected on orthogonalised (Löwdin) atomic orbitals, in second variation, and positive where parallel to the atom's spin.", "As a magnet it has no easy axis, and so no magnetic hardness.", "The dipolar part is summed over the spin density of the run without spin–orbit coupling. It leaves out each atom's field on itself, taking an atom to be all the points that lie nearest to it. With touching spheres as the atoms, it would be −0.060 meV per magnetic atom, in place of −0.065.", "In its projected form, r²SCAN sees the spin density only along the direction that is being tested, so a tilt of the spins away from that direction has no exchange field.", "The finest k-mesh has 11,664 points. The directions' energies are summed on it by tetrahedra, which have no smearing but converge more slowly with the k-mesh. The density, the spin and orbital moments and the elements' shares have a Gaussian smearing of 0.1 eV. The PAW data and the cutoff, of 528 eV, are the defaults of the DFT code.", "The remaining notes are on the crystal's structure and ground state.", "The magnetic order is undecided, since the lowest states are too close to rank with confidence."]}, "run_times": {"this_property": ["r²SCAN single point (8 atoms, 432 k-points, spin-polarised): 20 s on 4 vCPUs (Intel Xeon).", "NumPy and SciPy, dipolar sum over the spin density: 3 s on 4 vCPUs (Intel Xeon).", "r²SCAN single point with force-theorem magnetic anisotropy, continued from the converged state, 2 runs (8 atoms, 432 k-points, spin-polarised): 3.1 min (3,456-point k-mesh for the non-self-consistent bands) and 7.5 min (11,664-point k-mesh for the non-self-consistent bands) on 4 vCPUs (Intel Xeon).", "Together these used 44 vCPU-minutes."]}}